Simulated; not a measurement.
{"formula": "Al2GeS4", "space_group": "C2/m", "property": "band gap", "method": {"name": "HSE06, without phonons or spin–orbit coupling, but for the values that name the coupling", "program": "dft", "known_error": "In our tests on 27 semiconductors to which it gave under 1 eV, HSE06 missed the measured gap by 0.2 eV on average."}, "notes": ["Coordinates of k are in the reciprocal axes of the conventional cell."], "structure": {"cell": {"a": 13.606, "b": 3.571, "c": 6.025, "beta": 113.6}, "sites": [["Al", "4i", 0.264, 0, 0.2808], ["Ge", "2a", 0, 0, 0], ["S", "4i", 0.1384, 0, 0.4698], ["S", "4i", 0.3516, 0, 0.008]], "relaxed_in": "r²SCAN", "starting_structure": "a calculated one from the Alexandria database"}, "values": {"band_gap_eV": 0.93, "gap_type": "indirect", "valence_top_at": "zone-boundary point k = (1, 0, 0)", "conduction_bottom_at": "zone-boundary point k = (0.5, 0.5, −0.5)", "least_direct_gap_eV": 2.07, "least_direct_gap_at": "zone-boundary point k = (1, 0, 0)", "band_gap_with_spin_orbit_eV": 0.93}, "ground_state": {"method": "r²SCAN", "program": "dft", "energy_above_hull_meV_per_atom": 96, "band_gap_eV": 0.59, "magnetic_order": "none"}, "notes_on_the_results": {"notes": ["Spin–orbit coupling doesn't change the gap in r²SCAN on this structure, and so is taken not to change HSE06's."]}, "run_times": {"this_property": ["HSE06 single point with band energies (7 atoms, 135 k-points, bands at 6 k-points): 16 s on 16 vCPUs (Intel Xeon).", "r²SCAN+SOC single point with band energies (7 atoms, 135 k-points, with a search for the band edges over many further k-points): 8 s on 16 vCPUs (Intel Xeon).", "Together these used 6.4 vCPU-minutes.", "Of these, the runs added for a study of the band edges with spin–orbit coupling (methods run: r²SCAN+SOC) used 2.1 vCPU-minutes.", "A calculation may also rest on runs that weren't added for it."]}}